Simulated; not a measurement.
{"formula": "Zr6Fe23", "space_group": "Fm-3m", "property": "magnetocrystalline anisotropy and orbital moments", "method": {"name": "r²SCAN with spin–orbit coupling, by second variation with a local stand-in for r²SCAN's exchange–correlation kernel in the spins' response", "program": "dft", "known_error": "We haven't tested its orbital moments against measurements."}, "notes": ["Orbital moments are means over a site's atoms, within atomic spheres, in second variation, and positive where parallel to the atom's spin.", "The finest k-mesh has 125 points, with 219 empty bands and a smearing of 0.1 eV.", "An element's sites are numbered as they come in the structure.", "The remaining notes are on the crystal's structure and ground state.", "r²SCAN puts the magnetic metals Cr, Fe and Co too low in energy beside many of their compounds, so one that has been made can seem unstable, most of all where that element is among its competing phases.", "r²SCAN can give a metal moments that are too large, or that the real one lacks, and can choose the wrong order."], "structure": {"cell": {"a": 11.749}, "sites": [["Zr", "24e", 0.2956, 0, 0], ["Fe", "4a", 0, 0, 0], ["Fe", "24d", 0, 0.25, 0.25], ["Fe", "32f", 0.1215, 0.1215, 0.1215], ["Fe", "32f", 0.3267, 0.3267, 0.3267]], "relaxed_in": "r²SCAN", "starting_structure": "a calculated one from the Materials Project"}, "values": {"anisotropy_constant_MJ_per_m3": null, "spin_magnetisation_T": 1.46, "orbital_moments_μB": {"spins along a": {"Zr": -0.015, "Fe1": 0.037, "Fe2": 0.034, "Fe3": 0.042, "Fe4": 0.032}}}, "ground_state": {"method": "r²SCAN", "program": "dft", "energy_above_hull_meV_per_atom": 5, "magnetic_order": "ferrimagnetic"}, "notes_on_the_results": {"notes": ["Spin–orbit coupling is added to the collinear state by second variation. In r²SCAN the spin moments within atomic spheres are Zr −0.65, Fe1 2.64, Fe2 2.48, Fe3 2.82, Fe4 2.59 μB.", "The crystal and its order are cubic, so to second order in the coupling no direction is favoured. The fourth-order constant that is left isn't calculated. In a metal it is usually some hundredths of a MJ/m³, but can be much more where an atom has a large orbital moment."]}, "run_times": {"this_property": ["r²SCAN single point with force-theorem magnetic anisotropy (29 atoms, 5×5×5 k-mesh, spin-polarised): 1.8 min on 16 vCPUs (AMD EPYC)."]}}